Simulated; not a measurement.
{"formula": "LaNi2Sb2", "space_group": "C2/m", "property": "Mössbauer parameters", "of": {"nucleus": "121Sb"}, "method": {"name": "r²SCAN", "program": "dft", "known_error": "In our tests its isomer shifts missed 16 measured ones by 0.5 mm/s on average, and its quadrupole couplings missed 83 measured ones of various elements, three of them Sb's, by 10% in the median."}, "notes": ["The parameters are for atoms at rest. Velocities are for the γ ray of 37.13 keV. The coupling is eQVzz, for the ground level's tabulated quadrupole moment Q of −543 mb (Stone, IAEA, INDC(NDS)-0833, 2021).", "The isomer shift is against InSb, from the density at the nucleus by a straight line that is fitted to the measured shifts of 16 sites. In our tests that line put InSb itself at +0.47 mm/s, and not at zero. How well it ranks similar crystals hasn't been tested.", "Spin–orbit coupling is left out, which can move the gradients at and beside Sb. In our tests it moved some heavy elements' by next to nothing, and Bi's in Bi₂Se₃ by over half."], "caution": "The crystal's structure or ground state is in some doubt; see the notes after the results.", "values": {"sites": {"Sb": {"isomer_shift_mm_per_s": 1.45, "quadrupole_coupling_mm_per_s": -10.54, "Vzz_1e21_V_per_m2": 24.0, "asymmetry": 0.05, "Vzz_axis": "at 75° to its shortest bond (to Ni)"}}}, "structure": {"cell": {"a": 6.208, "b": 6.331, "c": 5.982, "beta": 118.88}, "sites": [["La", "2a", 0, 0, 0], ["Ni", "4h", 0, 0.2092, 0.5], ["Sb", "4i", 0.3888, 0, 0.7162]], "relaxed_in": "r²SCAN", "starting_structure": "a calculated one from the Alexandria database"}, "ground_state": {"method": "r²SCAN", "program": "dft", "energy_above_hull_meV_per_atom": 31, "magnetic_order": "none"}, "notes_on_the_results": {"notes": ["By Löwdin's projections, Sb's valence shell holds 1.58 s and 3.65 p electrons, of which the p orbital along the axis of Vzz holds 1.06 electrons, and the two across it 1.29 each on average. These counts move charge from anions to cations, so they compare only between sites with like neighbours, and to about 0.03 electron. In our tests such counts followed large changes of a gradient, but not always those of about 10%. In a few test crystals an s electron was worth about −19 mm/s of shift, and a p electron +1.", "The remaining notes are on the crystal's structure and ground state.", "The crystal lies 31 meV per atom above another structure of this formula, one built by analogy with a form of PrNi₂Sb₂, in space group P4/nmm."]}, "run_times": {"this_property": ["r²SCAN single point with electric field gradients, 2 runs (5 atoms): 30 s (1,800 k-points) and 48 s (4,096 k-points) on 16 vCPUs (Intel Xeon).", "r²SCAN single point (5 atoms, 896 k-points): 45 s on 4 vCPUs (Intel Xeon).", "Together these used 24 vCPU-minutes."]}}